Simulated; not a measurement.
{"material": "Pb(111) on SnO(001) (litharge structure)", "family": "metal films on oxides and halides", "design": {"metal": "Pb(111)", "substrate": "SnO(001)"}, "interface": "Pb(111) on SnO(001) (litharge structure)", "metal_structure": "fcc", "model": "A clean film on a clean face, at 0 K. It is strained to a common cell with at least six of its atoms to a layer, and never to a smaller one or a multiple of that, even where the two lattices match, so it usually meets the face at many different sites. The work of adhesion is the work to part them, or twice the metal's surface energy if that is less. The contact angle follows from it by the Young–Dupré equation.", "method": "r²SCAN+rVV10 with PAW, in the DFT code. The learned potential PET-MAD searched for the face's reconstruction and the film's placing, and DFT relaxed the lowest that it found, with the ceramic's lower half held and the film's outer layers rigid. There is no dipole correction. Each material's crystal, the ceramic's surface energy and the metal's were calculated once beforehand, and aren't among this design's timed runs. The crystals are from the DFT code, and a surface energy whose method isn't given above is from the DFT code.", "check_against_measurements": {"summary": "The work of adhesion was compared with published wetting, mostly read at second hand (Harding 1970, Ogino 1973, Li 1992, Gladkikh 2015, and others). Nearly all is of liquid drops, whose works were divided by 0.78, the median ratio of the liquids' measured tensions to the calculated surface energies. On 46 pairs, changes were 0.73 J/m² off, against 0.84 for predicting none, but changes of substrate alone were no better than predicting none, and Fe, Co and Ni on silica came out about 1 J/m² too low. So the least change is supported only for a change of metal. A single contact angle, fitted to all pairs, does better, at 0.60. Pairs that reacted in the laboratory were left out, though some are allowed here, such as Ti on MgO. The angle was not scored, and the height and the barrier are unchecked. Three pairs that were found later, on Y₂O₃ and BaTiO₃, were missed by 0.4 to 0.6 J/m², and leave those figures nearly as they are. Only 16 of the listed crystals were compared, so the rest are unchecked, as are films of Sb, Bi and compounds.", "properties": {"work of adhesion": {"bar": "missed, with an error in a change of 0.73 J/m² where at most 0.45 was allowed, and 73% of signs right where 80% were needed", "least_change_taken_as_resolved": "0.8 J/m²"}}, "failed": {"a work of adhesion's change between two substrates": "an error in a change of 0.68 J/m², against a bar of 0.45 and 0.60 for predicting no change"}}, "known_limit": "The work to part is the strained film's, while the metal's surface energy is the unstrained one. The contact angle, the cap on the work of adhesion and any interface energy therefore mix the two, and may be biased where the strain changes the film's area by over 5%, as it does in this cell. The size of that bias wasn't calculated.", "work_of_adhesion_J_per_m2": 0.35, "work_to_part_J_per_m2": 0.35, "work_to_part_before_sides_relax_J_per_m2": 0.36, "work_to_part_by_PET_MAD_J_per_m2": 0.21, "given_back_as_sides_relax_J_per_m2": {"film": 0.01, "ceramic": 0.0}, "contact_angle_degrees": null, "metal_surface_energy_J_per_m2": 0.47, "ceramic_surface_energy_mean_of_both_faces_J_per_m2": 0.26, "first_layer_above_highest_ceramic_atom_angstrom": 3.5, "first_layer_to_nearest_ceramic_atom": {"Pb–Sn": {"least_angstrom": 3.55, "mean_angstrom": 3.84, "film_atoms": 15, "film_atoms_near_the_least": 10, "near_means_within_angstrom": 0.35}, "Pb–O": {"least_angstrom": 4.66, "mean_angstrom": 4.8, "film_atoms": 15, "film_atoms_near_the_least": 15, "near_means_within_angstrom": 0.35}}, "in_the_top_angstrom_of_a_cell_of_the_bare_face": "1 Sn", "area_angstrom2": 143.9, "film_principal_strains": [-0.0316, -0.0681], "angle_as_laid_between_film_shortest_in_plane_bond_and_face_shortest_repeat_degrees": 4.4, "k_mesh": [2, 2, 1], "electron_barrier_with_HSE06_edges_eV": null, "ceramic_HSE06_gap_on_its_mesh_eV": 0.25, "barrier_range_over_the_middle_atoms_eV": null, "barrier_definition": "The bulk's HSE06 conduction edge, lined up on the electrostatic potential at the slab's middle atoms, less the slab's r²SCAN+rVV10 Fermi level. The range is the span of those atoms' line-ups. That span is between single sites of a thin, relaxed slab, and isn't the mean's error. In 173 test designs the innermost atoms alone moved the mean by at most about 0.25 eV.", "crystals": ["SnO is indexed in P4/nmm, with a = 3.793 Å, c = 4.761 Å, as DFT relaxed it. It started from the Crystallography Open Database's entry 1100021, which PET-MAD relaxed first."], "structure_relaxed_by_PET_MAD": {"cell_angstrom": [[3.793, 11.379, 0.0], [-11.379, 3.793, 0.0], [0.0, 0.0, 31.054]], "elements": ["Sn", "Sn", "Sn", "Sn", "Sn", "Sn", "Sn", "Sn", "Sn", "Sn", "O", "O", "O", "O", "O", "O", "O", "O", "O", "O", "O", "O", "O", "O", "O", "O", "O", "O", "O", "O", "Sn", "Sn", "Sn", "Sn", "Sn", "Sn", "Sn", "Sn", "Sn", "Sn", "Sn", "Sn", "Sn", "Sn", "Sn", "Sn", "Sn", "Sn", "Sn", "Sn", "O", "O", "O", "O", "O", "O", "O", "O", "O", "O", "O", "O", "O", "O", "O", "O", "O", "O", "O", "O", "Sn", "Sn", "Sn", "Sn", "Sn", "Sn", "Sn", "Sn", "Sn", "Sn", "Pb", "Pb", "Pb", "Pb", "Pb", "Pb", "Pb", "Pb", "Pb", "Pb", "Pb", "Pb", "Pb", "Pb", "Pb", "Pb", "Pb", "Pb", "Pb", "Pb", "Pb", "Pb", "Pb", "Pb", "Pb", "Pb", "Pb", "Pb", "Pb", "Pb", "Pb", "Pb", "Pb", "Pb", "Pb", "Pb", "Pb", "Pb", "Pb", "Pb", "Pb", "Pb", "Pb", "Pb", "Pb", "Pb", "Pb", "Pb", "Pb", "Pb", "Pb", "Pb", "Pb", "Pb", "Pb", "Pb", "Pb", "Pb", "Pb", "Pb"], "positions_angstrom": [[-7.586, 5.689, 5.5], [-7.586, 9.482, 5.5], [-7.586, 13.274, 5.5], [-3.793, 5.689, 5.5], [-3.793, 9.482, 5.5], [-3.793, 13.274, 5.5], [-0.0, 1.896, 5.5], [-0.0, 5.689, 5.5], [-0.0, 9.482, 5.5], [-3.793, 1.896, 5.5], [-7.586, 3.792, 6.658], [-7.586, 7.585, 6.658], [-7.586, 11.378, 6.658], [-3.793, 3.792, 6.658], [-3.793, 7.585, 6.658], [-3.793, 11.378, 6.658], [3.793, 11.378, 6.658], [-0.0, 3.792, 6.658], [-0.0, 7.585, 6.658], [-0.0, 11.378, 6.658], [-5.689, 5.689, 6.658], [-5.689, 9.482, 6.658], [-5.689, 13.275, 6.658], [-1.896, 5.689, 6.658], [-1.896, 9.482, 6.658], [-1.896, 13.275, 6.658], [-9.482, 5.689, 6.658], [1.896, 5.689, 6.658], [1.896, 9.482, 6.658], [-1.896, 1.896, 6.658], [-5.689, 3.793, 7.811], [-5.689, 7.586, 7.811], [-5.689, 11.378, 7.811], [-1.896, 3.793, 7.811], [-1.896, 7.586, 7.811], [-1.896, 11.378, 7.811], [-9.482, 3.793, 7.811], [-9.482, 7.586, 7.811], [1.896, 7.586, 7.811], [1.896, 11.378, 7.811], [-7.59, 5.702, 10.664], [-7.574, 9.487, 10.686], [-7.586, 13.267, 10.685], [-3.778, 5.692, 10.673], [-3.788, 9.473, 10.681], [-3.796, 13.254, 10.662], [0.004, 1.886, 10.683], [0.012, 5.676, 10.679], [0.002, 9.463, 10.676], [-3.777, 1.878, 10.672], [-7.568, 3.787, 11.828], [-7.571, 7.583, 11.846], [-7.58, 11.381, 11.869], [-3.805, 3.788, 11.858], [-3.796, 7.572, 11.85], [-3.776, 11.374, 11.843], [3.792, 11.371, 11.86], [0.01, 3.783, 11.857], [0.001, 7.57, 11.852], [-0.006, 11.372, 11.838], [-5.689, 5.673, 11.851], [-5.679, 9.483, 11.864], [-5.677, 13.271, 11.84], [-1.896, 5.672, 11.843], [-1.894, 9.464, 11.853], [-1.892, 13.278, 11.85], [-9.472, 5.679, 11.842], [1.906, 5.684, 11.853], [1.889, 9.472, 11.853], [-1.9, 1.893, 11.851], [-5.693, 3.787, 12.896], [-5.683, 7.59, 13.007], [-5.674, 11.383, 13.005], [-1.884, 3.783, 13.006], [-1.89, 7.567, 13.003], [-1.888, 11.359, 12.998], [-9.476, 3.786, 12.997], [-9.474, 7.581, 13.001], [1.894, 7.577, 13.003], [1.892, 11.363, 13.004], [-2.203, 15.058, 15.959], [-2.486, 11.799, 16.596], [1.062, 19.857, 16.61], [0.779, 16.555, 16.519], [-4.963, 16.784, 16.65], [-5.25, 13.526, 16.569], [-5.513, 10.209, 16.614], [-1.976, 18.274, 16.634], [-7.779, 18.558, 16.493], [-8.054, 15.294, 16.594], [-8.28, 12.019, 16.458], [-4.739, 20.107, 16.566], [0.49, 13.284, 16.57], [-11.09, 13.759, 16.491], [-7.539, 21.844, 16.375], [-1.107, 16.547, 19.469], [-1.363, 13.269, 19.472], [-1.606, 9.973, 19.511], [1.925, 18.061, 19.44], [-3.897, 18.304, 19.542], [-4.142, 15.026, 19.438], [-4.404, 11.748, 19.495], [-0.848, 19.838, 19.557], [-6.689, 20.082, 19.38], [-6.942, 16.793, 19.518], [-7.188, 13.5, 19.478], [-3.654, 21.592, 19.479], [-9.726, 18.567, 19.388], [-9.977, 15.262, 19.463], [-10.225, 11.981, 19.311], [0.302, 17.876, 22.694], [0.049, 14.589, 22.694], [-0.204, 11.302, 22.694], [-0.457, 8.015, 22.694], [-2.48, 19.646, 22.694], [-2.733, 16.359, 22.694], [-2.986, 13.072, 22.694], [-3.238, 9.785, 22.694], [-5.261, 21.416, 22.694], [-5.514, 18.129, 22.694], [-5.767, 14.842, 22.694], [-6.02, 11.555, 22.694], [-8.296, 19.899, 22.694], [-8.548, 16.612, 22.694], [-8.801, 13.325, 22.694], [-1.89, 14.674, 25.554], [-2.143, 11.386, 25.554], [1.397, 19.478, 25.554], [1.144, 16.191, 25.554], [-4.671, 16.444, 25.554], [-4.924, 13.156, 25.554], [-5.177, 9.869, 25.554], [-1.637, 17.961, 25.554], [-7.453, 18.214, 25.554], [-7.706, 14.926, 25.554], [-7.958, 11.639, 25.554], [-4.418, 19.731, 25.554], [0.892, 12.904, 25.554], [-10.74, 13.409, 25.554], [-7.2, 21.501, 25.554]]}, "structure_relaxed_by_DFT": {"cell_angstrom": [[3.793, 11.379, 0.0], [-11.379, 3.793, 0.0], [0.0, 0.0, 31.054]], "elements": ["Sn", "Sn", "Sn", "Sn", "Sn", "Sn", "Sn", "Sn", "Sn", "Sn", "O", "O", "O", "O", "O", "O", "O", "O", "O", "O", "O", "O", "O", "O", "O", "O", "O", "O", "O", "O", "Sn", "Sn", "Sn", "Sn", "Sn", "Sn", "Sn", "Sn", "Sn", "Sn", "Sn", "Sn", "Sn", "Sn", "Sn", "Sn", "Sn", "Sn", "Sn", "Sn", "O", "O", "O", "O", "O", "O", "O", "O", "O", "O", "O", "O", "O", "O", "O", "O", "O", "O", "O", "O", "Sn", "Sn", "Sn", "Sn", "Sn", "Sn", "Sn", "Sn", "Sn", "Sn", "Pb", "Pb", "Pb", "Pb", "Pb", "Pb", "Pb", "Pb", "Pb", "Pb", "Pb", "Pb", "Pb", "Pb", "Pb", "Pb", "Pb", "Pb", "Pb", "Pb", "Pb", "Pb", "Pb", "Pb", "Pb", "Pb", "Pb", "Pb", "Pb", "Pb", "Pb", "Pb", "Pb", "Pb", "Pb", "Pb", "Pb", "Pb", "Pb", "Pb", "Pb", "Pb", "Pb", "Pb", "Pb", "Pb", "Pb", "Pb", "Pb", "Pb", "Pb", "Pb", "Pb", "Pb", "Pb", "Pb", "Pb", "Pb", "Pb", "Pb"], "positions_angstrom": [[-7.586, 5.689, 5.5], [-7.586, 9.482, 5.5], [-7.586, 13.274, 5.5], [-3.793, 5.689, 5.5], [-3.793, 9.482, 5.5], [-3.793, 13.274, 5.5], [-0.0, 1.896, 5.5], [-0.0, 5.689, 5.5], [-0.0, 9.482, 5.5], [-3.793, 1.896, 5.5], [-7.586, 3.792, 6.658], [-7.586, 7.585, 6.658], [-7.586, 11.378, 6.658], [-3.793, 3.792, 6.658], [-3.793, 7.585, 6.658], [-3.793, 11.378, 6.658], [3.793, 11.378, 6.658], [-0.0, 3.792, 6.658], [-0.0, 7.585, 6.658], [-0.0, 11.378, 6.658], [-5.689, 5.689, 6.658], [-5.689, 9.482, 6.658], [-5.689, 13.275, 6.658], [-1.896, 5.689, 6.658], [-1.896, 9.482, 6.658], [-1.896, 13.275, 6.658], [-9.482, 5.689, 6.658], [1.896, 5.689, 6.658], [1.896, 9.482, 6.658], [-1.896, 1.896, 6.658], [-5.689, 3.793, 7.811], [-5.689, 7.586, 7.811], [-5.689, 11.378, 7.811], [-1.896, 3.793, 7.811], [-1.896, 7.586, 7.811], [-1.896, 11.378, 7.811], [-9.482, 3.793, 7.811], [-9.482, 7.586, 7.811], [1.896, 7.586, 7.811], [1.896, 11.378, 7.811], [-7.593, 5.696, 10.284], [-7.59, 9.488, 10.294], [-7.589, 13.276, 10.303], [-3.784, 5.686, 10.286], [-3.791, 9.479, 10.281], [-3.798, 13.276, 10.278], [-0.004, 1.891, 10.306], [-0.003, 5.682, 10.3], [0.003, 9.477, 10.295], [-3.784, 1.89, 10.292], [-7.58, 3.795, 11.427], [-7.583, 7.588, 11.441], [-7.585, 11.377, 11.454], [-3.793, 3.79, 11.438], [-3.789, 7.584, 11.433], [-3.787, 11.378, 11.426], [3.791, 11.375, 11.46], [-0.006, 3.789, 11.453], [-0.008, 7.584, 11.445], [-0.005, 11.376, 11.445], [-5.687, 5.69, 11.428], [-5.684, 9.48, 11.431], [-5.684, 13.274, 11.437], [-1.899, 5.684, 11.452], [-1.898, 9.481, 11.444], [-1.897, 13.275, 11.434], [-9.481, 5.691, 11.443], [1.893, 5.69, 11.446], [1.892, 9.479, 11.452], [-1.9, 1.89, 11.458], [-5.69, 3.796, 12.571], [-5.685, 7.586, 12.584], [-5.68, 11.377, 12.597], [-1.901, 3.786, 12.615], [-1.899, 7.582, 12.598], [-1.9, 11.378, 12.579], [-9.473, 3.792, 12.605], [-9.482, 7.587, 12.608], [1.89, 7.584, 12.612], [1.891, 11.371, 12.621], [-2.038, 14.811, 16.104], [-2.298, 11.535, 16.124], [1.237, 19.632, 16.148], [0.978, 16.343, 16.157], [-4.799, 16.63, 16.105], [-5.067, 13.318, 16.133], [-5.318, 10.011, 16.11], [-1.778, 18.095, 16.105], [-7.596, 18.335, 16.118], [-7.844, 15.078, 16.109], [-8.086, 11.823, 16.068], [-4.538, 19.927, 16.078], [0.724, 13.045, 16.152], [-10.901, 13.531, 16.142], [-7.352, 21.61, 16.13], [-0.949, 16.472, 18.954], [-1.201, 13.17, 18.96], [-1.46, 9.866, 18.978], [2.071, 17.946, 18.993], [-3.746, 18.202, 18.922], [-3.994, 14.933, 18.956], [-4.245, 11.664, 18.967], [-0.702, 19.766, 18.954], [-6.535, 19.972, 18.926], [-6.788, 16.68, 18.909], [-7.044, 13.385, 18.9], [-3.499, 21.479, 18.894], [-9.564, 18.447, 18.996], [-9.818, 15.162, 18.98], [-10.073, 11.879, 18.947], [0.142, 18.042, 22.057], [-0.111, 14.755, 22.057], [-0.364, 11.468, 22.057], [-0.617, 8.181, 22.057], [-2.639, 19.812, 22.057], [-2.892, 16.525, 22.057], [-3.145, 13.238, 22.057], [-3.398, 9.951, 22.057], [-5.421, 21.582, 22.057], [-5.674, 18.295, 22.057], [-5.927, 15.008, 22.057], [-6.179, 11.721, 22.057], [-8.455, 20.065, 22.057], [-8.708, 16.778, 22.057], [-8.961, 13.491, 22.057], [-2.05, 14.84, 24.917], [-2.302, 11.552, 24.917], [1.238, 19.644, 24.917], [0.985, 16.357, 24.917], [-4.831, 16.61, 24.917], [-5.084, 13.322, 24.917], [-5.337, 10.035, 24.917], [-1.797, 18.127, 24.917], [-7.612, 18.38, 24.917], [-7.865, 15.092, 24.917], [-8.118, 11.805, 24.917], [-4.578, 19.897, 24.917], [0.732, 13.07, 24.917], [-10.899, 13.575, 24.917], [-7.359, 21.667, 24.917]]}, "notes_on_the_results": {"why_null": "Values of contact_angle_degrees, electron_barrier_with_HSE06_edges_eV and barrier_range_over_the_middle_atoms_eV that aren't known to be sound are left out."}, "run_times": ["search of a film's placings with PET-MAD (140 atoms): 83 s on 16 vCPUs (AMD EPYC).", "r²SCAN+rVV10 relaxation of a slab, 5 runs (60 to 140 atoms): 71 to 1,007 s each on 16 vCPUs (AMD EPYC, Intel Xeon).", "r²SCAN+rVV10 relaxation of a joined cell (140 atoms): 1,715 s on 16 vCPUs (Intel Xeon).", "r²SCAN+rVV10 relaxation of a bare slab, 2 runs (80 atoms): 76 to 120 s each on 16 vCPUs (AMD EPYC).", "r²SCAN+rVV10 relaxation of a bare film in the DFT code, 2 runs (60 atoms): 138 to 155 s each on 16 vCPUs (AMD EPYC, Intel Xeon).", "r²SCAN+rVV10 single point of a crystal (4 atoms): 4 s on 16 vCPUs (AMD EPYC).", "HSE06 single point of a crystal (4 atoms): 26 s on 16 vCPUs (Intel Xeon).", "r²SCAN+rVV10 single point of a joined cell (140 atoms): 137 s on 16 vCPUs (Intel Xeon)."]}